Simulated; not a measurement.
{"material": "amorphous SiO₂/largely crystalline HfO₂ with an oxide layer of 75% Ga and 25% C", "family": "dipole layers between amorphous silica and largely crystalline hafnia", "design": {"dopant": "C", "codopant": "Ga", "share": 75}, "added_cations_1e14_per_cm2": {"C": 1.81, "Ga": 5.44}, "method": "Learned potentials made this structure. NEP89 quenched the two films, and PET-MAD relaxed them, and then, with every mass set to 25 u, melted the middle of the stack at 5000 K, held it at 3200 K for 4.5 ps, cooled it to 1400 K in 9 ps and then to 100 K, and relaxed it. r²SCAN at 500 eV (PAW, Γ point, dipole correction) then relaxed it for up to 12 steps, towards 0.12 eV/Å. Atoms tagged 0 stayed where the potentials put them, and those tagged 2 moved as one body. The undoped stacks' and crystalline oxides' values were calculated beforehand in the DFT code, with the same PAW files. A threshold shift is the vacuum step of a blank, which is the same stack with a layer of HfO₂, less this stack's. In trials with C alone, no chain of bonds joined the silica to the hafnia in 12 of 16 cells. The shift of such a cell is that of two separate faces with the oxide between them, and not of a bonded gate stack. About half of the carbon was free CO₂.", "check_against_measurements": "This method missed its check: for six elements, differences between mean shifts were 0.32 V off, where 0.25 was allowed and predicting no change gives 0.44. That supports a large change's direction, and not its size. The other quantities are unchecked. No measured shift was compared for C. No measured shift was compared for Ga.", "limits": "There is no silicon channel, gate metal or fixed charge, and the layer was put at the interface by hand. The potentials have no explicit long-range electrostatics. PET-MAD's energies favour large dipoles more than r²SCAN's do, so it probably exaggerates differences between layers. The slab's free faces can set its gap. The melt's height is fixed by an assumed volume for each oxide, which the added thickness mostly repeats.", "note": "This is one small glass. Its step scatters from glass to glass by 0.6 to 1.2 V, depending on the layer, so only the mean of many is a prediction. A state's shares are as the DFT code divides it among the atoms, and another division would give other shares.", "zero_of_the_shifts": "The blank only adds HfO₂ to HfO₂, which should shift nothing, yet its vacuum step lies 0.26 ± 0.05 V from that of the stack with no layer, for an unknown cause. So the zero of these shifts is unsure by about that much, and those from the blank were mostly more negative than the measured ones.", "threshold_shift_of_all_cells_V": {"mean": 0.051, "standard_error": 0.082, "cells": 126, "mean_from_the_stack_with_no_layer": 0.314}, "r2SCAN": {"vacuum_step_hafnia_less_silica_eV": -1.845, "slab_gap_eV": 4.302, "highest_filled_state_shares": {"O": 0.95, "Si": 0.0, "Hf": 0.04, "Ga": 0.01, "C": 0.0}, "lowest_empty_state_shares": {"O": 0.42, "Si": 0.0, "Hf": 0.55, "Ga": 0.02, "C": 0.0}, "threshold_shift_V": 0.829, "largest_force_left_eV_per_angstrom": 0.062, "dopants": {"C": {"effective_coordination_number": 2.5, "oxygen_bond_angstrom": 1.222, "share_of_its_oxygens_on_Si": 0.0, "share_of_its_oxygens_on_Hf": 0.6}, "Ga": {"effective_coordination_number": 3.75, "oxygen_bond_angstrom": 1.84, "share_of_its_oxygens_on_Si": 0.2, "share_of_its_oxygens_on_Hf": 0.7}}, "Si_O_Si_bridges": 46, "oxygens_on_one_Si": 4, "O_O_bonds": 0}, "structure_from_the_learned_potentials": {"cell_angstrom": [10.5, 10.5, 29.0], "elements": "O Si O O O Si Si Si Si O O Si O O O O Si O O O O O O Si O Si O O O O O Si O O O O Si O O Si O O Si O Si Si O O O Si Si Si Si O Si Si O Si O O O Si Si O O O O O O O O O O Hf O O O Hf Hf Hf O O O Hf O O O O Hf Hf Hf Hf O Hf Hf O O O O O Hf Hf O O O Hf Hf Hf O O O O O O O Hf O O O O O O O Hf O O Hf Hf Hf O O Hf O O O O Hf O O O O O O Hf Ga O O O O O O Ga O O O Ga O O Ga Ga O O C C Ga", "tags": "100111011111110000011000110101110111101010111000010100011101000001110001222211122121211111112122112221212221222211121112211212122111221122112212111111111111111111111", "positions_angstrom": [[4.616, 9.967, 11.947], [4.524, 10.298, 5.801], [1.972, 4.996, 6.347], [3.238, 10.491, 9.787], [4.394, 3.075, 10.202], [4.361, 2.896, 11.823], [3.104, 3.962, 6.918], [0.234, 6.407, 13.567], [5.756, 9.172, 11.147], [0.695, 8.289, 10.442], [9.256, 5.998, 13.011], [0.613, 9.01, 11.894], [3.36, 1.632, 12.001], [8.122, 3.946, 10.947], [4.598, 0.019, 7.439], [3.506, 0.895, 5.138], [0.924, 6.164, 6.813], [7.426, 4.479, 6.194], [9.435, 8.549, 8.511], [1.417, 5.462, 12.964], [7.214, 9.724, 11.506], [1.912, 10.171, 6.743], [0.801, 6.593, 8.382], [9.848, 1.529, 6.146], [0.565, 7.937, 13.098], [7.863, 5.361, 13.573], [3.828, 8.836, 5.577], [8.292, 1.573, 12.009], [4.62, 3.964, 6.25], [0.128, 0.55, 15.286], [4.78, 5.559, 10.412], [10.343, 7.441, 9.365], [3.237, 8.404, 8.096], [3.675, 4.048, 12.741], [6.618, 5.577, 12.527], [2.906, 5.123, 15.091], [3.243, 0.136, 11.417], [7.57, 10.186, 7.395], [0.057, 6.905, 18.0], [2.565, 8.672, 6.621], [9.797, 9.941, 11.969], [9.697, 3.078, 6.552], [7.555, 2.996, 12.16], [5.602, 7.679, 11.669], [6.045, 6.237, 11.174], [2.15, 1.126, 6.021], [9.974, 0.565, 7.459], [9.91, 5.659, 6.429], [6.497, 2.114, 6.782], [4.668, 4.385, 9.306], [7.138, 0.727, 6.211], [8.519, 0.152, 11.301], [8.919, 4.444, 6.9], [8.658, 4.427, 8.519], [4.135, 9.626, 8.724], [8.403, 5.176, 9.922], [5.46, 9.181, 9.542], [2.408, 4.408, 13.722], [6.092, 4.233, 8.397], [1.93, 9.941, 12.045], [2.488, 2.455, 6.917], [8.942, 10.105, 8.277], [6.124, 3.7, 6.853], [1.508, 7.546, 6.139], [8.492, 1.073, 5.366], [7.159, 6.214, 10.007], [8.745, 0.322, 9.709], [9.601, 6.247, 10.175], [3.309, 4.565, 8.383], [6.03, 0.002, 5.265], [0.724, 1.404, 5.288], [5.94, 2.715, 12.198], [3.622, 2.746, 22.044], [5.372, 3.862, 22.325], [0.125, 5.272, 21.843], [5.365, 5.233, 23.794], [3.545, 6.765, 17.815], [7.283, 0.132, 19.742], [7.112, 5.537, 19.766], [7.125, 1.279, 23.435], [7.122, 0.023, 21.853], [8.825, 1.47, 20.28], [1.871, 10.483, 23.807], [5.364, 2.968, 17.907], [7.119, 7.996, 22.036], [5.348, 9.639, 20.12], [0.052, 2.175, 18.421], [8.802, 8.703, 16.367], [1.823, 8.118, 18.469], [3.471, 0.157, 19.794], [0.186, 5.449, 19.705], [2.001, 2.801, 18.485], [3.61, 5.273, 21.844], [8.577, 2.688, 18.483], [8.875, 3.861, 22.328], [8.868, 5.236, 23.795], [1.782, 1.305, 19.937], [6.62, 1.811, 19.019], [8.877, 10.484, 23.805], [5.372, 10.484, 23.808], [5.369, 9.114, 22.335], [3.656, 5.453, 19.748], [3.619, 0.022, 21.851], [7.003, 9.203, 18.248], [0.124, 2.746, 22.046], [3.615, 6.524, 23.429], [1.872, 3.864, 22.332], [10.452, 0.443, 19.684], [0.124, 0.024, 21.847], [0.118, 7.998, 22.039], [5.376, 2.426, 23.854], [1.864, 7.676, 23.858], [8.983, 4.126, 20.048], [7.323, 6.69, 17.924], [3.956, 1.818, 18.854], [3.623, 1.277, 23.435], [7.017, 4.156, 18.359], [1.832, 9.29, 20.161], [8.905, 6.64, 19.942], [1.875, 2.426, 23.862], [5.37, 7.674, 23.857], [3.626, 4.213, 18.088], [7.349, 2.369, 16.543], [7.117, 6.527, 23.424], [1.508, 3.086, 14.004], [7.115, 5.272, 21.839], [5.202, 8.174, 18.298], [8.87, 9.114, 22.331], [0.124, 1.275, 23.435], [0.973, 4.599, 17.957], [3.513, 9.327, 18.241], [8.868, 8.048, 18.46], [7.126, 2.747, 22.041], [8.865, 7.676, 23.856], [8.991, 4.407, 16.96], [1.919, 4.134, 20.224], [1.868, 9.114, 22.332], [3.618, 7.997, 22.045], [5.521, 4.59, 16.446], [1.895, 6.677, 19.874], [1.869, 5.234, 23.805], [8.873, 2.427, 23.862], [8.934, 9.313, 20.129], [0.118, 6.528, 23.428], [1.291, 1.885, 15.27], [5.35, 6.73, 19.749], [7.232, 0.35, 15.591], [7.997, 3.72, 13.55], [3.092, 10.143, 14.835], [8.757, 0.561, 18.03], [5.413, 1.351, 16.465], [10.469, 5.412, 16.647], [7.553, 6.004, 14.997], [0.248, 9.48, 18.105], [2.317, 2.106, 16.683], [7.3, 5.236, 16.616], [5.292, 4.203, 20.202], [5.476, 8.232, 16.311], [7.024, 9.083, 16.198], [9.72, 10.328, 16.614], [0.268, 6.324, 15.176], [2.024, 8.503, 16.071], [6.658, 1.348, 16.188], [2.564, 9.33, 15.45], [3.873, 5.378, 16.542]]}, "structure_after_r2SCAN": {"cell_angstrom": [10.5, 10.5, 29.0], "elements": "O Si O O O Si Si Si Si O O Si O O O O Si O O O O O O Si O Si O O O O O Si O O O O Si O O Si O O Si O Si Si O O O Si Si Si Si O Si Si O Si O O O Si Si O O O O O O O O O O Hf O O O Hf Hf Hf O O O Hf O O O O Hf Hf Hf Hf O Hf Hf O O O O O Hf Hf O O O Hf Hf Hf O O O O O O O Hf O O O O O O O Hf O O Hf Hf Hf O O Hf O O O O Hf O O O O O O Hf Ga O O O O O O Ga O O O Ga O O Ga Ga O O C C Ga", "tags": "100111011111110000011000110101110111101010111000010100011101000001110001222211122121211111112122112221212221222211121112211212122111221122112212111111111111111111111", "positions_angstrom": [[4.581, 9.905, 11.948], [4.524, 10.298, 5.801], [1.972, 4.996, 6.347], [3.228, 10.481, 9.781], [4.419, 3.031, 10.161], [4.387, 2.85, 11.777], [3.104, 3.962, 6.918], [0.248, 6.332, 13.46], [5.742, 9.146, 11.145], [0.711, 8.29, 10.416], [9.259, 5.957, 12.909], [0.61, 8.981, 11.875], [3.383, 1.597, 11.981], [8.136, 3.929, 10.935], [4.598, 0.019, 7.439], [3.506, 0.895, 5.138], [0.924, 6.164, 6.813], [7.426, 4.479, 6.194], [9.435, 8.549, 8.511], [1.412, 5.37, 12.851], [7.188, 9.718, 11.516], [1.912, 10.171, 6.743], [0.801, 6.593, 8.382], [9.848, 1.529, 6.146], [0.605, 7.866, 13.04], [7.885, 5.326, 13.514], [3.828, 8.836, 5.577], [8.323, 1.544, 12.007], [4.62, 3.964, 6.25], [0.247, 0.362, 15.134], [4.774, 5.523, 10.415], [10.343, 7.444, 9.354], [3.237, 8.404, 8.096], [3.698, 4.009, 12.676], [6.609, 5.54, 12.516], [2.876, 5.016, 15.011], [3.23, 0.104, 11.408], [7.57, 10.186, 7.395], [0.147, 6.729, 17.851], [2.565, 8.672, 6.621], [9.762, 9.861, 11.983], [9.697, 3.078, 6.552], [7.574, 2.961, 12.133], [5.612, 7.648, 11.658], [6.038, 6.203, 11.164], [2.15, 1.126, 6.021], [9.974, 0.565, 7.459], [9.91, 5.659, 6.429], [6.497, 2.114, 6.782], [4.67, 4.364, 9.291], [7.138, 0.727, 6.211], [8.514, 0.114, 11.305], [8.919, 4.444, 6.9], [8.658, 4.427, 8.519], [4.135, 9.626, 8.724], [8.413, 5.17, 9.92], [5.455, 9.17, 9.541], [2.401, 4.323, 13.621], [6.092, 4.233, 8.397], [1.901, 9.946, 12.04], [2.488, 2.455, 6.917], [8.942, 10.105, 8.277], [6.124, 3.7, 6.853], [1.508, 7.546, 6.139], [8.492, 1.073, 5.366], [7.158, 6.193, 10.008], [8.742, 0.296, 9.719], [9.597, 6.256, 10.166], [3.309, 4.565, 8.383], [6.03, 0.002, 5.265], [0.724, 1.404, 5.288], [5.963, 2.67, 12.158], [3.718, 2.563, 21.869], [5.468, 3.68, 22.15], [0.222, 5.09, 21.668], [5.462, 5.051, 23.619], [3.646, 6.582, 17.67], [7.376, -0.038, 19.563], [7.189, 5.355, 19.602], [7.221, 1.097, 23.259], [7.219, -0.16, 21.678], [8.923, 1.291, 20.107], [1.967, 10.301, 23.631], [5.452, 2.771, 17.724], [7.216, 7.814, 21.86], [5.444, 9.452, 19.945], [0.149, 1.991, 18.229], [8.89, 8.518, 16.206], [1.92, 7.939, 18.304], [3.566, -0.028, 19.616], [0.276, 5.264, 19.532], [2.098, 2.612, 18.306], [3.707, 5.091, 21.668], [8.678, 2.514, 18.303], [8.972, 3.679, 22.153], [8.965, 5.054, 23.62], [1.877, 1.115, 19.749], [6.721, 1.638, 18.836], [8.974, 10.301, 23.63], [5.469, 10.302, 23.633], [5.466, 8.932, 22.16], [3.744, 5.271, 19.58], [3.715, -0.161, 21.676], [7.096, 9.039, 18.07], [0.221, 2.564, 21.87], [3.712, 6.342, 23.254], [1.969, 3.681, 22.156], [10.544, 0.265, 19.507], [0.22, -0.158, 21.672], [0.215, 7.816, 21.863], [5.472, 2.244, 23.679], [1.961, 7.494, 23.683], [9.072, 3.939, 19.881], [7.368, 6.528, 17.794], [4.056, 1.633, 18.685], [3.72, 1.094, 23.259], [7.091, 3.982, 18.185], [1.933, 9.104, 19.995], [8.99, 6.457, 19.772], [1.971, 2.244, 23.687], [5.466, 7.492, 23.681], [3.723, 4.028, 17.924], [7.463, 2.183, 16.357], [7.214, 6.344, 23.249], [1.512, 2.992, 13.895], [7.211, 5.09, 21.664], [5.304, 7.992, 18.132], [8.967, 8.932, 22.156], [0.221, 1.093, 23.26], [1.08, 4.421, 17.792], [3.605, 9.145, 18.07], [8.946, 7.864, 18.291], [7.223, 2.565, 21.866], [8.962, 7.494, 23.68], [9.08, 4.255, 16.826], [2.014, 3.944, 20.052], [1.964, 8.932, 22.157], [3.714, 7.815, 21.869], [5.596, 4.398, 16.262], [1.984, 6.491, 19.708], [1.965, 5.052, 23.63], [8.97, 2.244, 23.686], [9.023, 9.129, 19.954], [0.214, 6.346, 23.253], [1.379, 1.721, 15.106], [5.434, 6.55, 19.603], [7.345, 0.164, 15.406], [8.006, 3.688, 13.526], [3.203, 9.944, 14.709], [8.858, 0.378, 17.864], [5.526, 1.166, 16.283], [10.568, 5.241, 16.498], [7.614, 5.972, 14.945], [0.353, 9.304, 17.931], [2.437, 1.924, 16.501], [7.373, 5.059, 16.486], [5.383, 4.018, 20.033], [5.56, 8.06, 16.152], [7.114, 8.889, 15.99], [9.818, 10.133, 16.446], [0.27, 6.217, 15.059], [2.121, 8.28, 15.91], [6.772, 1.163, 16.0], [2.675, 9.12, 15.31], [3.954, 5.2, 16.39]]}, "run_times": ["melt and quench of 2 cells with the learned potential PET-MAD, 64 runs (165 atoms): 2,053 to 5,381 s each on 4 vCPUs (AMD EPYC, Intel Xeon).", "r²SCAN relaxation, 126 runs (165 atoms): 139 to 1,157 s each on 16 vCPUs (AMD EPYC, Intel Xeon).", "HSE06 single point, 4 runs (165 atoms): 400 to 751 s each on 16 vCPUs (AMD EPYC, Intel Xeon)."]}